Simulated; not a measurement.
{"subject": "InGaZnO₄ with Mg on 11.1% of the Zn sites (1.4×10²¹ cm⁻³)", "series": ["Dopants on 11.1% of the Zn sites of InGaZnO₄ (1.4×10²¹ cm⁻³)", "Mg on Zn in InGaZnO₄"], "host": {"name": "InGaZnO₄", "space_group": "R3m", "conventional_vectors_ang": {"a": [-1.655, 2.867, 0.0], "b": [3.311, 0.0, 0.0], "c": [0.0, 0.0, -25.765]}, "about": "Its lattice was relaxed beforehand in our DFT code, with r²SCAN. It's a crystal with its Ga and Zn in separate layers. Real IGZO has those mixed, and in transistors is mostly amorphous.", "conduction_edge_at": "Γ", "valence_edge_at": "0.33 of the way from Γ to Z"}, "cell": {"about": "One neutral dopant in a periodic cell with the undoped lattice, so the dopants form an ordered array, all of them substitutional, with no pairs, clusters or compensating defects. It doesn't show whether so much can be dissolved, or how much of it would be active in a real sample. In particular, one neutral dopant can't form a negative DX centre by taking another's electron.", "formula": "Zn8In9Ga9O36Mg", "nearest_dopants_apart_ang": 9.9, "vectors_ang": [[-4.966, 8.601, 0.0], [9.932, 0.0, 0.0], [4.966, -0.956, -8.588]]}, "structure": {"method": "r²SCAN in VASP 6.6.1 (our patched build), on a k-mesh of 3×3×3, through Γ, with our own optimiser. PBEsol first relaxed 6 starts with no symmetry in a cell of 63 atoms: the dopant on its site, with its neighbours moved out or in, with a bond broken in either of two ways, and shaken. r²SCAN then relaxed the lowest few there, each with the symmetry that it nearly had, and the best once more with no symmetry and a bond stretched. A form with less symmetry is taken only if it's lower by about 0.03 eV. In r²SCAN, a dopant whose valence differs from the replaced atom's began with a moment, and unless one is given lost it, or was lower without it. A hybrid's own relaxation, which wasn't run, might trap a carrier that this leaves free.", "site": "Zn site, beside 4 O", "point_group": "m", "dopant's_move_ang": 0.08, "bonds_ang": ["O 1.985", "O 1.985", "O 1.987", "O 1.997"], "the_replaced_atom's_bonds_ang": ["O 1.969", "O 1.993", "O 1.993", "O 1.993"], "atoms_near_the_dopant_ang": ["Mg 0.000 0.000 0.000", "O -1.667 -0.962 0.484", "O 1.667 -0.962 0.484", "O 0.000 1.927 0.482", "O 0.000 -0.001 -1.997", "O 0.000 0.001 2.352", "Ga 0.000 1.922 2.454", "Ga -1.664 -0.959 2.457", "Ga 1.664 -0.959 2.457", "Zn 3.314 -0.002 -0.073", "Zn -3.314 -0.002 -0.073", "Zn 1.661 -2.868 -0.077", "Zn -1.661 -2.868 -0.077", "Zn -1.656 2.874 -0.077", "Zn 1.656 2.874 -0.077", "In 0.000 1.904 -3.079", "In -1.649 -0.949 -3.090", "In 1.649 -0.949 -3.090", "O 0.000 -3.820 0.487", "O 3.309 1.912 0.490", "O -3.309 1.912 0.490", "O 3.312 0.004 -2.044", "O -3.312 0.004 -2.044", "O 1.660 -2.868 -2.048", "O -1.660 -2.868 -2.048", "O -1.661 2.872 -2.046", "O 1.661 2.872 -2.046", "O 3.314 0.003 2.446", "O -3.314 0.003 2.446", "O -1.654 -2.869 2.451", "O 1.654 -2.869 2.451", "O 1.659 2.870 2.452", "O -1.659 2.870 2.452"], "notes": ["This cell's shape keeps only a mirror of the crystal's symmetry."]}, "lattice_strain": {"method": "r²SCAN in VASP 6.6.1 (our patched build): the doped cell's stress, less the undoped cell's and corrected for the plane waves' cutoff and the forces left on its atoms, over the host's stiffness. This is the strain that would free the cell, to first order, averaged over the dopant's orientations. It includes the free carriers' own effect. The bands below are at the undoped lattice, and the gap's further change is the undoped host's under this strain, in r²SCAN.", "known_error": "Against measured lattices, for 17 dopants in Si, Ge, diamond, GaAs, GaSb and two oxides, the median error in the strain over the dopants' density was 0.25 Å³, or 9%, with every sign right, which passed our check. In those oxides, Nb's in SrTiO₃ was 1% too large, and Sn's in In₂O₃ 37% too small. It has no layered host.", "mean_linear_strain_percent": -0.018, "by_axis_percent": {"across c": 0.078, "along c": -0.211}, "linear_strain_over_the_dopants'_density_ang3": -0.14, "gap's_further_change_eV": 0.007}, "bands": {"method": "Each method is a self-consistent run in VASP 6.6.1 (our patched build) on the structure above, with a Gaussian smearing of 0.08 eV and no spin–orbit coupling. Our own script unfolds its orbitals by projecting them on the host's Bloch states. A doped cell's band edge is where most of the weight of the host's edge state has gone, so the dopant's own states may lie in the gap beyond it. Where the dopant splits degenerate states, an edge or valley is the mean of those that fold onto one k-point of the cell. Changes are from the same cell with no dopant, and an edge's own shift is against the mean potential at the cores of the host's atoms beyond the dopant's neighbours. A share on an atom is that of the weight within all the atoms' spheres. Carriers count as free where over half of their orbital (or 35%, if that gives a whole number of them) lies on the host's few states nearest the edge, or nearly all on its nearest dozen, and the edge itself holds some. Two filled orbitals that share one such state evenly count as one. The plane waves reach 430 eV, with the PAW files Ga_d_GW, In_d_GW, Mg_GW, O_GW and Zn_GW. The array folds host states near the conduction edge onto each other, and the dopant's self-consistent potential mixes them. The scattering potential is the root-mean-square matrix element between those that first become nearly level, about 1.51 eV from the edge and 0.73 Å⁻¹ apart, times the cell's volume. Where a second band is nearly level at the same wavevector, the mean includes the element with it too, which may be zero by symmetry. In the Born approximation the rate of scattering between them goes as its square. It isn't a mobility, and says nothing of scattering between other states. It's left out where the dopant mixes them strongly with further levels.", "known_error": "For 11 isovalent dopants in tetrahedral hosts and In₂O₃, HSE06's change of gap, with the lattice free, always had the measured sign, and a median error of 0.02 eV, or 18% (15 to 34% in the meta-GGAs). It missed our check on the differences between one host's dopants. In our tests on F in ZnO and Al in Si, a cutoff of 620 eV with finer grids moved the meta-GGAs' change of gap, Fermi level and mass by at most 1%. For Al in 54 atoms of Si, a finer k-mesh moved HSE06's by 3%, 1% and under 1%. The array's shape matters. For 147 dopants in two shapes of cell, scaled to one concentration, r²SCAN's change of gap differed by a median of 0.012 eV (28% of it), and for one in ten by over 0.04 eV, or more than its own size. ", "HSE06, a screened hybrid": {"k_mesh": "2×2×2, shifted off Γ", "spin": "It was run without spin.", "outcome": "It gives no free carriers.", "undoped_gap_eV": 2.995, "gap_change_eV": 0.091, "conduction_edge": {"shift_eV": 0.034, "weight_kept_percent": 100, "on_the_dopant_percent": 0.4}, "valence_edge": {"shift_eV": -0.057, "weight_kept_percent": 92, "on_the_dopant_percent": 0.2}, "gap_between_the_cell's_filled_and_empty_bands_at_the_k_points_run_eV": 3.085, "conduction_band_at_the_level_that_one_electron_for_each_dopant_would_reach": {"slope_over_the_undoped_band's": 0.99, "with_only_the_seven_nearest_put_down_to_the_array": 0.99, "with_the_array's_own_slowing": 0.99, "weight_kept_percent": 100, "on_the_dopant_percent": 0.2, "on_the_replaced_atom_when_undoped_percent": 0.9}, "scattering_potential_for_electrons_eV_ang3": 14.0}, "r²SCAN, a meta-GGA": {"k_mesh": "5×5×5, through Γ", "spin": "It was run without spin.", "outcome": "It gives no free carriers.", "undoped_gap_eV": 1.749, "gap_change_eV": 0.102, "conduction_edge": {"shift_eV": 0.038, "weight_kept_percent": 100, "on_the_dopant_percent": 0.4}, "valence_edge": {"shift_eV": -0.064, "weight_kept_percent": 92, "on_the_dopant_percent": 0.2}, "gap_between_the_cell's_filled_and_empty_bands_at_the_k_points_run_eV": 1.849, "conduction_band_at_the_level_that_one_electron_for_each_dopant_would_reach": {"slope_over_the_undoped_band's": 0.99, "with_only_the_seven_nearest_put_down_to_the_array": 0.99, "with_the_array's_own_slowing": 0.99, "weight_kept_percent": 100, "on_the_dopant_percent": 0.2, "on_the_replaced_atom_when_undoped_percent": 0.8}, "scattering_potential_for_electrons_eV_ang3": 16.0}, "TASK, a meta-GGA made for band gaps": {"k_mesh": "5×5×5, through Γ", "spin": "It was run without spin.", "outcome": "It gives no free carriers.", "undoped_gap_eV": 2.672, "gap_change_eV": 0.111, "conduction_edge": {"shift_eV": 0.045, "weight_kept_percent": 100, "on_the_dopant_percent": 0.3}, "valence_edge": {"shift_eV": -0.066, "weight_kept_percent": 93, "on_the_dopant_percent": 0.1}, "gap_between_the_cell's_filled_and_empty_bands_at_the_k_points_run_eV": 2.781, "conduction_band_at_the_level_that_one_electron_for_each_dopant_would_reach": {"slope_over_the_undoped_band's": 0.99, "with_only_the_seven_nearest_put_down_to_the_array": 0.99, "with_the_array's_own_slowing": 0.99, "weight_kept_percent": 99, "on_the_dopant_percent": 0.2, "on_the_replaced_atom_when_undoped_percent": 0.8}, "scattering_potential_for_electrons_eV_ang3": 21.0}, "LAK, a meta-GGA made for gaps and bonding": {"k_mesh": "5×5×5, through Γ", "spin": "It was run without spin.", "outcome": "It gives no free carriers.", "undoped_gap_eV": 1.981, "gap_change_eV": 0.099, "conduction_edge": {"shift_eV": 0.035, "weight_kept_percent": 100, "on_the_dopant_percent": 0.4}, "valence_edge": {"shift_eV": -0.064, "weight_kept_percent": 92, "on_the_dopant_percent": 0.1}, "gap_between_the_cell's_filled_and_empty_bands_at_the_k_points_run_eV": 2.079, "conduction_band_at_the_level_that_one_electron_for_each_dopant_would_reach": {"slope_over_the_undoped_band's": 0.99, "with_only_the_seven_nearest_put_down_to_the_array": 0.99, "with_the_array's_own_slowing": 0.99, "weight_kept_percent": 100, "on_the_dopant_percent": 0.2, "on_the_replaced_atom_when_undoped_percent": 0.9}, "scattering_potential_for_electrons_eV_ang3": 15.0}, "agreement": "The methods agree on the number of free carriers. At the undoped lattice the gap widens in HSE06, r²SCAN, TASK and LAK."}, "run_times": ["PBEsol relaxation of a doped cell in VASP, 6 runs (63 atoms): 242 to 362 s each on 8 vCPUs (AMD EPYC, Intel Xeon).", "r²SCAN relaxation of a doped cell in VASP, 2 runs (63 atoms): 2,428 to 2,832 s each on 32 vCPUs (AMD EPYC, Intel Xeon).", "r²SCAN stress of the doped cell in VASP (63 atoms): 3,615 s on 32 vCPUs (AMD EPYC).", "r²SCAN stress of the undoped cell in VASP (63 atoms): 3,792 s on 32 vCPUs (AMD EPYC).", "r²SCAN bands of the doped cell in VASP (63 atoms): 1,757 s on 32 vCPUs (AMD EPYC).", "r²SCAN bands of the undoped cell in VASP (63 atoms): 2,263 s on 32 vCPUs (AMD EPYC).", "TASK bands of the doped cell in VASP (63 atoms): 3,519 s on 32 vCPUs (AMD EPYC).", "TASK bands of the undoped cell in VASP (63 atoms): 4,301 s on 32 vCPUs (AMD EPYC).", "LAK bands of the doped cell in VASP (63 atoms): 2,629 s on 32 vCPUs (AMD EPYC).", "LAK bands of the undoped cell in VASP (63 atoms): 1,437 s on 32 vCPUs (Intel Xeon).", "HSE06 bands of the doped cell in VASP (63 atoms): 5,832 s on 32 vCPUs (Intel Xeon).", "HSE06 bands of the undoped cell in VASP (63 atoms): 5,249 s on 32 vCPUs (AMD EPYC)."]}